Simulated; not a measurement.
{"formula": "CaIr4Ge2", "space_group": "P4_2/mnm", "property": "electric field gradients and quadrupole couplings", "method": {"name": "r²SCAN", "program": "dft", "known_error": "These runs use's own PAW data, which differ from the ground state's."}, "notes": ["The gradients are for atoms at rest. Vzz is the tensor's principal value of largest size. A coupling is the size of eQVzz/h, for the isotope's tabulated quadrupole moment Q (Stone, IAEA, INDC(NDS)-0833, 2021).", "Spin–orbit coupling is left out, which can move the gradients at and beside Ir. In our tests it moved some heavy elements' by next to nothing, and Bi's in Bi₂Se₃ by over half."], "caution": "Some of these results are doubtful; see the notes after them.", "values": {"sites": {"Ca": {"Vzz_1e21_V_per_m2": -1.49, "asymmetry": 0.8, "isotope": "43Ca", "quadrupole_coupling_size_MHz": 1.47, "highest_NQR_line_MHz": 0.293}, "Ir": {"Vzz_1e21_V_per_m2": -13.9, "asymmetry": 0.03, "Vzz_axis": "at right angles to c (towards a neighbouring Ir)", "isotope": "191Ir", "quadrupole_coupling_size_MHz": 273, "highest_NQR_line_MHz": 137}, "Ge": {"Vzz_1e21_V_per_m2": 7.25, "asymmetry": 0.16, "isotope": "73Ge", "quadrupole_coupling_size_MHz": 34.4, "highest_NQR_line_MHz": 5.72}}}, "structure": {"cell": {"a": 7.704, "c": 3.898}, "sites": [["Ca", "2a", 0, 0, 0], ["Ir", "8i", 0.1559, 0.5769, 0], ["Ge", "4f", 0.2742, 0.2742, 0]], "relaxed_in": "r²SCAN", "starting_structure": "a calculated one from the Alexandria database"}, "ground_state": {"method": "r²SCAN", "program": "dft", "energy_above_hull_meV_per_atom": 43, "magnetic_order": "none"}, "notes_on_the_results": {"notes": ["Among the atoms of Ir, Vzz lies along 4 different directions.", "By Löwdin's projections in the DFT code, Ir's d orbitals hold 8.01 electrons, and dxy + dx²−y² − (dxz + dyz)/2 − dz² is −0.01, with z along the axis of Vzz. These counts move charge from anions to cations, so they compare only between sites with like neighbours, and to about 0.03 electron. A positive imbalance makes Vzz more positive, but uneven p orbitals, which aren't counted, often outweigh it.", "The gradient at Ir is less sure than the known error says.", "At Ca and Ge, a coarser mesh of k-points may change the gradient by up to a quarter, or by 0.04 × 10²¹ V/m² where it is small.", "Where the asymmetry is near 1, Vzz's sign and axis say little."]}, "run_times": {"this_property": ["r²SCAN single point with electric field gradients (14 atoms, 784 k-points): 53 s on 4 vCPUs (Intel Xeon).", "r²SCAN single point with electric field gradients on a coarser k-mesh as a check (14 atoms, 400 k-points): 28 s on 4 vCPUs (Intel Xeon).", "r²SCAN single point (14 atoms, 400 k-points): 57 s on 4 vCPUs (Intel Xeon).", "Together these used 9.2 vCPU-minutes."]}}